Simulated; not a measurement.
{"formula": "C10H9N3O2", "space_group": "P2_1", "property": "relaxed structure and formation energy", "method": {"name": "r²SCAN+rVV10", "program": "dft", "known_error": "On molecular and organic crystals with hydrogen in our tests, none with a Hubbard U, it put 14 formation energies 0.1 eV per atom below their measured enthalpies, and made volumes 5% too small, on average. Its competing phases and elements may have used any of our builds. Put on one zero, their energies agreed within 0.13 meV per atom in nine of ten, but about one magnetic run in fifty ended in another state."}, "notes": ["The hull is built from a list of measured and predicted phases of these elements, in the same method. Most of those were relaxed by a learned potential and then loosely by DFT, which in a few left the potential's cell as it was.", "The formation energy leaves out zero-point energy, which matters with so much hydrogen.", "The cohesive energy is relative to free atoms, and not to free molecules.", "An organic compound can lie far above the hull and still keep, since its bonds change only over high barriers.", "The groups are judged by their atoms' distances, and leave out bonds to metals.", "A label such as C1 counts that element's sites, in the structure's order.", "The formation energy is relative to graphite, H₂ molecules, O₂ molecules and N₂ molecules.", "Our list of phases has no other structure of this formula, so none was compared.", "In a crystal of molecules, the gap in r²SCAN+rVV10 was typically 35 to 45% narrower than by G₀W₀ in our tests."], "values": {"formation_energy_eV_per_atom": -0.176, "energy_above_hull_meV_per_atom": 220, "cohesive_energy_eV_per_atom": 5.1, "band_gap_eV": 3.91, "gap_is_direct": true, "least_direct_gap_eV": 3.91, "density_g_per_cm3": 1.51, "volume_Å3_per_atom": 9.32, "magnetic_order": "none", "covalent_groups_of_non_metals_per_formula_unit": {"C10H9N3O2": 1}, "dimensions_of_bonding": 0, "is_polar": true, "nearest_neighbours_Å": {"H–O": 1.02, "C–H": 1.08, "C–O": 1.22, "C–N": 1.32, "C–C": 1.39}, "neighbours": {"C1, C3, C4 and C7": "1 H at 1.08 to 1.09 Å and 2 C at 1.39 to 1.40 Å (C–C–C 120°)", "C2 and C5": "1 H at 1.08 Å and 2 N at 1.32 to 1.36 Å (N–C–N 109 to 114°)", "C6 and C8": "3 C at 1.39 to 1.51 Å", "C9": "2 H at 1.09 Å (109° apart), 1 N at 1.46 Å and 1 C at 1.51 Å (N–C–C 112°)", "C10": "2 O at 1.22 and 1.32 Å (124° apart) and 1 C at 1.49 Å", "H1, H2, H3, H4, H5, H6, H8 and H9": "1 C at 1.08 to 1.09 Å", "H7": "1 O at 1.02 Å, facing 1 N at 1.62 Å (O–H···N 175°)", "O1": "1 H at 1.02 Å and 1 C at 1.32 Å", "O2": "1 C at 1.22 Å", "N1": "1 C at 1.32 Å and 1 N at 1.36 Å (C–N–N 103°)", "N2": "2 C at 1.33 and 1.36 Å (104° apart)", "N3": "2 C at 1.34 and 1.46 Å and 1 N at 1.36 Å"}, "lowest_mixture_of_other_formulas": [{"formula": "NH4CH2O2N", "space_group": "Ibam", "share_of_atoms": 0.458, "formation_energy_eV_per_atom": -0.731, "structure_is_from": "the Materials Project"}, {"formula": "C", "share_of_atoms": 0.375}, {"formula": "NH3", "space_group": "P2_13", "share_of_atoms": 0.167, "formation_energy_eV_per_atom": -0.365, "structure_is_from": "the Materials Project"}], "energy_above_that_mixture_meV_per_atom": 220}, "measured": ["Measured at 298 K: a = 4.315 Å, b = 19.046 Å, c = 5.830 Å and β = 94.72° (Zhao et al., Crystal Growth & Design, 2007; COD 4511329). The relaxed volume is 6.3% smaller. In the measured cell, the relaxed fractional coordinates put every atom but H within 0.26 Å of its measured place, and every H within 0.39 Å. A measured place of H is often rough, above all where it was found with X-rays, which hardly see H and put it too near the atom that it is bonded to. One C atom's 2 nearest O in the measured crystal lie at a mean of 1.25 Å, and in the relaxed one the same atoms lie at a mean of 1.27 Å. Either the calculation or the measurement may be at fault, since published coordinates are often much less sure than the cell.", "Measured: volume 9.95 Å³/atom (298 K, diffraction)."], "structure": {"cell": {"a": 4.134, "b": 18.96, "c": 5.732, "beta": 95.37}, "sites": [["C", "2a", -0.0317, 0.0015, 0.4916], ["C", "2a", 0.0993, 0.3229, 0.7328], ["C", "2a", 0.0598, 0.1128, 0.1873], ["C", "2a", 0.1333, 0.5558, 0.8882], ["C", "2a", 0.0978, 0.8117, 0.942], ["C", "2a", 0.1801, 0.5, 0.7372], ["C", "2a", 0.1623, 0.0582, 0.5669], ["C", "2a", 0.2089, 0.1142, 0.4156], ["C", "2a", 0.3895, 0.4381, 0.818], ["C", "2a", 0.4133, 0.1757, 0.4938], ["H", "2a", 0.0702, 0.4587, 0.388], ["H", "2a", 0.0982, 0.1564, 0.0707], ["H", "2a", 0.1738, 0.3152, 0.5587], ["H", "2a", 0.2503, 0.5555, 0.0654], ["H", "2a", 0.2319, 0.7901, 0.8055], ["H", "2a", 0.274, 0.0602, 0.7451], ["H", "2a", 0.305, 0.7131, 0.2481], ["H", "2a", 0.548, 0.4506, 0.9751], ["H", "2a", 0.5399, 0.4216, 0.681], ["O", "2a", 0.4428, 0.6693, 0.2917], ["O", "2a", 0.4416, 0.2277, 0.3703], ["N", "2a", 0.0718, 0.3708, 0.0816], ["N", "2a", 0.0887, 0.7805, 0.1544], ["N", "2a", 0.1972, 0.3768, 0.8723]], "relaxed_in": "r²SCAN+rVV10", "before_relaxation": {"source": "a measured one from the Crystallography Open Database", "space_group": "P2_1", "cell": {"a": 4.315, "b": 19.046, "c": 5.83, "beta": 94.72}, "sites": [["C", "2a", 0.0175, 0, 0.4848], ["C", "2a", 0.0661, 0.323, 0.7406], ["C", "2a", 0.088, 0.1128, 0.1999], ["C", "2a", 0.0936, 0.5564, 0.8739], ["C", "2a", 0.1278, 0.8132, 0.9464], ["C", "2a", 0.1307, 0.4996, 0.7329], ["C", "2a", 0.2, 0.0556, 0.5602], ["C", "2a", 0.2361, 0.1128, 0.4186], ["C", "2a", 0.3314, 0.4389, 0.8138], ["C", "2a", 0.4262, 0.1748, 0.4983], ["H", "2a", 0.0062, 0.4621, 0.4177], ["H", "2a", 0.1105, 0.1508, 0.1024], ["H", "2a", 0.124, 0.3156, 0.5923], ["H", "2a", 0.1928, 0.5567, 0.0217], ["H", "2a", 0.238, 0.795, 0.8294], ["H", "2a", 0.3002, 0.055, 0.7077], ["H", "2a", 0.3339, 0.7022, 0.2615], ["H", "2a", 0.4625, 0.453, 0.9492], ["H", "2a", 0.466, 0.4266, 0.6947], ["O", "2a", 0.4341, 0.6667, 0.2976], ["O", "2a", 0.4444, 0.2267, 0.3844], ["N", "2a", 0.0239, 0.3723, 0.0729], ["N", "2a", 0.1113, 0.7807, 0.1503], ["N", "2a", 0.1506, 0.3774, 0.8696]]}}, "notes_on_the_results": {"notes": ["DFT reaches this structure both by itself and after a learned potential has taken the relaxation's first steps. No distortion of lower symmetry was looked for, except any that an order of spins or orbitals brings, so the crystal may be unstable against one.", "Its volume ends 6% smaller than in the measured structure from which it began. The calculation leaves out thermal and zero-point expansion.", "The strongest bonds, judged by their lengths, form separate C₁₀H₉O₂N₃ groups, and the shortest contact between those is H–N at 1.62 Å. Between atoms other than H it is O–N at 2.64 Å.", "No moments survive from a start with parallel spins.", "The band gap is direct, at the zone-boundary point k = (0, 0, 0.5). Here k is in the reciprocal axes of the conventional cell."]}, "run_times": {"relaxation_and_ground_state": ["The learned potential PET-MAD, first guess at the structure, which DFT may not use (48 atoms): 38 s on 4 vCPUs (Intel Xeon).", "r²SCAN+rVV10 single point, 2 runs (48 atoms, 20 k-points, spin-polarised): 8 to 9 s each on 16 vCPUs (AMD EPYC).", "r²SCAN+rVV10 relaxation, 4 runs (48 atoms): from 5 s (20 k-points, 2 steps) to 60 s (20 k-points, 14 steps) on 16 vCPUs, summing to 2.2 min.", "r²SCAN+rVV10 single point with band energies, 2 runs (48 atoms, 20 k-points): 13 s (bands at 30 k-points) and 30 s (bands at 69 k-points) on 16 vCPUs (Intel Xeon).", "Together these used 53 vCPU-minutes."]}}